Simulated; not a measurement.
{"formula": "Zr5RuSb3", "space_group": "P6_3/mcm", "property": "relaxed structure and formation energy", "method": {"name": "r²SCAN", "program": "dft", "known_error": "On compounds other than oxides and halides in our tests, it missed measured formation enthalpies by 0.06 eV per atom and volumes by 1.6% on average. Its competing phases and elements may have used one too. Put on one zero, their energies agreed within 0.13 meV per atom in nine of ten, but about one magnetic run in fifty ended in another state."}, "notes": ["A learned potential took the relaxation's first steps, and DFT finished it. No distortion of lower symmetry was looked for, except any that an order of spins or orbitals brings, so the crystal may be unstable against one.", "The values with spin–orbit coupling rest on a further run, with no atom moved. All the others leave it out.", "The hull is built from a list of measured and predicted phases of these elements, in the same method. Most of those were relaxed by a learned potential and then loosely by DFT, which in a few left the potential's cell as it was.", "In our tests the cohesive energies of 22 transition metals missed by 0.4 eV per atom on average, and a compound carries its elements' errors in proportion.", "The states at the Fermi level are averaged over about 0.1 eV.", "A label such as Zr1 counts that element's sites, in the structure's order.", "The formation energy is relative to ω-Zr (lower in r²SCAN than its usual form), hcp Ru and rhombohedral Sb.", "Our list of phases has no other structure of this formula, so none was compared."], "values": {"formation_energy_eV_per_atom": -0.723, "energy_above_hull_meV_per_atom": 82, "cohesive_energy_eV_per_atom": 5.43, "band_gap_eV": 0.0, "states_at_fermi_level_per_eV_per_atom": 0.94, "unenhanced_sommerfeld_coefficient_mJ_per_K2_per_mol_of_atoms": 2.22, "density_g_per_cm3": 7.98, "volume_Å3_per_atom": 21.32, "magnetic_order": "none", "formation_energy_with_spin_orbit_eV_per_atom": -0.722, "band_gap_with_spin_orbit_eV": 0.0, "states_at_fermi_level_with_spin_orbit_per_eV_per_atom": 0.94, "dimensions_of_bonding": 3, "is_polar": false, "nearest_neighbours_Å": {"Zr–Ru": 2.65, "Zr–Zr": 2.94, "Zr–Sb": 3.01}, "neighbours": {"Zr1": "8 Zr (2 at 2.94 and 6 at 3.60 Å) and 6 Sb at 3.05 Å", "Zr2": "2 Ru at 2.65 Å (67° apart), 5 Sb (2 at 3.01, 1 at 3.05 and 2 at 3.18 Å) and 8 Zr (4 at 3.60 and 4 at 3.68 Å)", "Ru": "6 Zr at 2.65 Å and 2 Ru at 2.94 Å", "Sb": "9 Zr (2 at 3.01, 5 at 3.05 and 2 at 3.18 Å) and 2 Sb at 3.46 Å"}, "shortest_distances_of_other_pairs_Å": {"Ru–Sb": 3.73}, "lowest_mixture_of_other_formulas": [{"formula": "Zr10Sb7", "space_group": "P-31m", "share_of_atoms": 0.769, "formation_energy_eV_per_atom": -0.831, "structure_is_from": "our own calculations"}, {"formula": "ZrRu", "space_group": "Pm-3m", "share_of_atoms": 0.173, "formation_energy_eV_per_atom": -0.72, "structure_is_from": "the Materials Project"}, {"formula": "Zr2Ru3Sb2", "space_group": "R3m", "share_of_atoms": 0.058, "formation_energy_eV_per_atom": -0.698, "structure_is_from": "OQMD"}], "energy_above_that_mixture_meV_per_atom": 82}, "structure": {"cell": {"a": 8.688, "c": 5.871}, "sites": [["Zr", "4d", "1/3", "2/3", 0], ["Zr", "6g", 0.2546, 0, 0.25], ["Ru", "2b", 0, 0, 0], ["Sb", "6g", 0.6057, 0, 0.25]], "relaxed_in": "r²SCAN", "before_relaxation": {"source": "a calculated one from the Materials Project", "space_group": "P6_3/mcm", "cell": {"a": 8.732, "c": 5.9}, "sites": [["Zr", "4d", "1/3", "2/3", 0], ["Zr", "6g", 0.2559, 0, 0.25], ["Ru", "2b", 0, 0, 0], ["Sb", "6g", 0.6064, 0, 0.25]]}}, "notes_on_the_results": {"notes": ["The relaxed crystal is itself among the listed phases, one from the Materials Project, and the Materials Project or the COD lists a sample in its space group.", "No lower state came from starting with parallel or opposed spins."]}, "run_times": {"relaxation_and_ground_state": ["r²SCAN single point, 9 runs (18 atoms): from 16 s (96 k-points, light settings) to 52 s (96 k-points, spin-polarised, light settings) on 4 vCPUs (AMD EPYC), summing to 5.6 min.", "r²SCAN single point, 9 runs (18 atoms): from 10 s (324 k-points) to 50 s (96 k-points, spin-polarised, light settings) on 16 vCPUs, summing to 3.9 min.", "r²SCAN relaxation (18 atoms, 175 k-points, 4 steps): 13 s on 16 vCPUs (AMD EPYC).", "r²SCAN single point with band energies (18 atoms, 175 k-points, bands at 78 k-points): 25 s on 16 vCPUs (AMD EPYC).", "r²SCAN single point with density of states (18 atoms, 80 k-points, 640-point k-mesh for the density of states): 13 s on 16 vCPUs (AMD EPYC).", "r²SCAN+SOC single point with density of states (18 atoms, 80 k-points, 640-point k-mesh for the density of states): 56 s on 16 vCPUs (AMD EPYC).", "Together these used 1.9 vCPU-hours."]}}